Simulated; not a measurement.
{"fragment": "TaHCp2", "formula": "TaC10H11", "abbreviations": {"Cp": "cyclopentadienyl, C5H5"}, "face": "TaSi₂(10-12)", "about": "Part of a network of reactions for the thermal atomic layer deposition of TaSi2 on itself. The slab was cut from the crystal at rev-vdW-DF2's lattice (a = 4.800, c = 6.586 Å), and is 7.6 Å thick, with its lowest 52% of atoms held and Si outermost. In rev-vdW-DF2 it had the lowest surface energy of 24 endings of 6 low-index faces that aren't polar, each in its smallest cell, at chemical potentials midway between those of the film's equilibria with its two neighbouring solids. In rev-vdW-DF2's tests of this slab with Cl, CO and an adatom, a finer k-mesh than the energies' moved an energy of adsorption by up to 0.009 eV (0.6%), a wider cell (where the site was the same) by 0.01 eV (0.7%), and more held layers by 0.06 eV (3.8%), where the percentages are of those energies' mean size.", "method": "Plane-wave PAW DFT. rev-vdW-DF2 made the structures and vibrations, from starts that learned potentials proposed, and r²SCAN+rVV10, optB88-vdW and RPBE are single points on those structures. optB88-vdW is close kin to rev-vdW-DF2, so their agreement shows little, and RPBE has no dispersion, so it binds large fragments too weakly. A star marks what is adsorbed. Each fragment is alone in its cell on a clean face, where a film that grows is crowded and rough. Energies are electronic, with no zero-point energy unless they say so. The slab is Ta36Si80, with its lowest 60 atoms held, in a cell of 2.04 nm² by 25 Å, with a dipole correction. Its k-mesh is 2×2 shifted for structures and 2×2 shifted for energies, which are extrapolated from a Gaussian smearing of 0.2 eV. Each energy had a search for lower electronic states. rev-vdW-DF2's also tested for a magnet, and the other methods have spin only where it found one. Free molecules and solids were relaxed in rev-vdW-DF2 too, in cells and meshes of their own, and each method has one cutoff for them and the slab. Atoms count as bonded within 1.22 times the sum of their covalent radii plus 0.1 Å, and hollows of different stacking aren't told apart. Wavenumbers are with the slab held still, so by the reduced mass the stretch of a bond to one of its atoms is too low, by up to about half where that atom is much the lighter.", "search": "The learned potential PET-MAD relaxed 112 starts, which were made by docking it at random sites. It then tried 96 changes to the lowest. Another learned potential relaxed 144 more starts. DFT relaxed 4 of the proposed structures.", "known_errors": ["Against 9 binding energies of H, O and small molecules on Ru, Rh and Ir, derived from measurements, the mean absolute error was 0.33 eV (29% of the mean size) in rev-vdW-DF2, 0.49 (43%) in r²SCAN+rVV10, 0.33 (29%) in optB88-vdW and 0.29 (25%) in RPBE. In rev-vdW-DF2, all of them were too strong. RPBE's error is mostly that of NH₃ and two alkanes, which it binds too weakly or not at all. In rev-vdW-DF2, 7 differences between them of over 0.2 eV (0.61 on average) were 25% off, and 100% had the right sign. So rev-vdW-DF2 missed our pass mark (0.2 eV and 25%, with differences under 50% off and 85% right in sign). Trends between faces are barely tested. No measured case had a halogen, a precursor or a large ligand, or was on Mo or a compound.", "In all 26 whole reactions that were checked against tabulated enthalpies (of metal halides, carbonyls and RuO₄), all four methods put the way from the gaseous precursor to the film too far uphill, by a mean 1.6 to 1.9 eV a molecule (47% to 57% of the mean size). Their spread doesn't show this error, and how it's shared among the steps is unknown.", "A random 75 early fragments were searched again, about three times as hard and from another seed. In rev-vdW-DF2 that found a state over 0.1 eV lower (3% of a mean formation energy) in 6 of them, by at most 0.8 eV. The larger ones among them had had about 50 to 65 starts on PET-MAD, where later ones have 112."], "first_starts_that_became_something_else_on_PET-MAD": {"TaH2(cyclo[CCHCHCHCH])(Cp)*": 3, "TaCp2* + H*": 1, "TaH(cyclo[CCHCHCHCH])(Cp)* + H*": 1, "TaH([CH]1[CH][CH]2[CH][CH]12)(Cp)*": 1, "others": 1}, "formation_energy_eV": {"reaction": "Ta(solid) + 10 CH4(g) → TaHCp2* + 14.5 H2(g)", "rev-vdW-DF2": 9.33, "r²SCAN+rVV10": 10.53, "optB88-vdW": 9.26, "RPBE": 12.08, "range": "2.82 eV, 27% of their mean size (1.27 eV without RPBE)", "signs": "agree"}, "in_rev-vdW-DF2": {"bonded": "Ta to 1 Si and 1 Ta; H to 1 Ta", "bonds_to_the_slab_Å": {"Ta1–Si(s)": [2.57], "Ta1–Ta(s)": [3.38], "H22–Ta(s)": [2.08]}, "own_bonds_Å": {"Ta1–C2": 2.38, "Ta1–C4": 2.42, "C2–C4": 1.42, "Ta1–C6": 2.42, "C4–C6": 1.42, "Ta1–C8": 2.4, "C6–C8": 1.43, "Ta1–C10": 2.38, "C2–C10": 1.43, "C8–C10": 1.42, "Ta1–C12": 2.42, "Ta1–C14": 2.39, "C12–C14": 1.42, "Ta1–C16": 2.36, "C14–C16": 1.43, "Ta1–C18": 2.39, "C16–C18": 1.43, "Ta1–C20": 2.42, "C12–C20": 1.43, "C18–C20": 1.42, "Ta1–H22": 1.87}, "bader_charge_e": 0.25, "bader_charges_e": {"Ta1": 1.59, "C2": -0.18, "C4": -0.13, "C6": -0.14, "C8": -0.14, "C10": -0.16, "C12": -0.13, "C14": -0.15, "C16": -0.19, "C18": -0.16, "C20": -0.14}, "work_function_eV": {"clean": 4.95, "with_it": 3.93}, "d_band_centre_of_the_bonded_atoms_when_clean_eV": 0.62, "largest_move_of_a_slab_atom_Å": 0.26, "wavenumbers_cm-1": "50 52 60 90 96 104 120 137 186 290 298 323 326 335 343 584 587 592 595 657 769 783 788 801 802 811 820 826 829 831 836 870 882 897 910 989 993 1006 1010 1042 1048 1052 1058 1116 1118 1236 1241 1344 1349 1366 1370 1407 1411 1420 1422 1458 3112 3130 3131 3134 3140 3144 3149 3154 3155 3163", "poses_and_their_eV_above_it_on_the_structures_mesh": [["Ta to 1 Si and 1 Ta; H to 1 Ta", 0.0], ["Ta to 1 Si and 1 Ta; H to 1 Ta", 0.25], ["Ta to 3 Si and 3 Ta; C to 1 Si (×2); C to 1 Ta; H to 1 Ta", 0.47], ["Ta to 3 Si and 1 Ta; C to 1 Ta; C to 1 Si; H to 1 Si", 0.84]], "structure_Å": "Ta1 0.00 0.00 2.43; C2 -1.65 -1.71 2.23; H3 -2.01 -2.07 1.28; C4 -2.25 -0.69 3.02; H5 -3.10 -0.08 2.74; C6 -1.51 -0.59 4.23; H7 -1.72 0.11 5.04; C8 -0.47 -1.57 4.19; H9 0.24 -1.75 4.99; C10 -0.54 -2.26 2.95; H11 0.07 -3.10 2.64; C12 0.96 1.20 4.30; H13 0.44 1.28 5.25; C14 0.84 2.10 3.20; H15 0.23 2.99 3.16; C16 1.69 1.62 2.17; H17 1.86 2.12 1.22; C18 2.34 0.42 2.61; H19 3.09 -0.15 2.08; C20 1.88 0.18 3.93; H21 2.20 -0.66 4.56; H22 -1.06 1.18 1.45; Ta(s) -1.02 1.03 -0.63; Si(s) 0.72 -0.94 0.15"}, "run_times": ["a search for a fragment's poses with the learned potential PET-MAD (138 atoms): 1,213 s on 16 vCPUs (AMD EPYC).", "relaxations with a learned potential, and not DFT (138 atoms): 42 s on one shared H100.", "rev-vdW-DF2 relaxation of a slab, 5 runs (116 to 138 atoms): 125 to 2,442 s each on 16 vCPUs (AMD EPYC, Intel Xeon).", "rev-vdW-DF2 single point on a slab, with a search for lower electronic states, 3 runs (116 to 138 atoms): 76 to 375 s each on 16 vCPUs (AMD EPYC).", "r²SCAN+rVV10 single point on a slab, with a search for lower electronic states, 2 runs (116 to 138 atoms): 251 to 307 s each on 16 vCPUs (AMD EPYC, Intel Xeon).", "optB88-vdW single point on a slab, with a search for lower electronic states, 2 runs (116 to 138 atoms): 67 to 98 s each on 16 vCPUs (AMD EPYC, Intel Xeon).", "RPBE single point on a slab, with a search for lower electronic states, 2 runs (116 to 138 atoms): 66 to 104 s each on 16 vCPUs (AMD EPYC).", "rev-vdW-DF2 force constants of an adsorbate by finite differences in the DFT code, 4 runs (138 atoms): 1,051 to 3,570 s each on 16 vCPUs (AMD EPYC, Intel Xeon)."]}